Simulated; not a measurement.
{"formula": "FeSnWO6", "space_group": "C2/c", "property": "band gap and magnetic moments under pressure", "method": {"name": "r²SCAN+U (U = 2.5 eV on Fe and 3 eV on W), from cells of slightly less and more volume with the shape and atoms relaxed, at 0 K", "program": "dft", "known_error": "In our tests of r²SCAN on nine mostly stiff crystals without moments, the gap's dE/d ln V was on average 1.0 eV from the measured one and its dE/dP 7 meV per GPa, though a soft crystal's error per GPa can be many times that, and those tests say nothing of a magnet's slopes."}, "notes": ["The slopes leave out spin–orbit coupling, which can change them.", "The remaining notes are on the crystal's structure and ground state.", "In our tests on oxides, the gap in r²SCAN with a U missed measured ones by 0.5 eV on average, and was about as often too wide as too narrow.", "r²SCAN+U can choose the wrong magnetic order, or give one to a crystal that really has none.", "With a U, an order of the d orbitals can distort a crystal far more than it really does."], "caution": "Some of these results are doubtful; see the notes after them.", "structure": {"cell": {"a": 5.09, "b": 8.788, "c": 9.071, "beta": 91.11}, "sites": [["Fe", "4e", 0, 0.3461, 0.25], ["Sn", "4a", 0, 0, 0], ["W", "4e", 0, 0.6638, 0.25], ["O", "8f", 0.1512, 0.1718, 0.6342], ["O", "8f", 0.1669, 0.4813, 0.6249], ["O", "8f", 0.19, 0.1614, 0.1294]], "relaxed_in": "r²SCAN+U (U = 2.5 eV on Fe and 3 eV on W)", "starting_structure": "a calculated one from the Alexandria database"}, "values": {"gap_slope_with_pressure_meV_per_GPa": -3.3, "gap_slope_with_log_volume_eV": 0.63, "least_direct_gap_slope_with_log_volume_eV": 0.22, "log_moment_slope_with_log_volume": -0.29, "hydrostatic_bulk_modulus_GPa": 193}, "ground_state": {"method": "r²SCAN+U", "program": "dft", "energy_above_hull_meV_per_atom": 100, "band_gap_eV": 1.5, "band_gap_with_spin_orbit_eV": 1.46, "magnetic_order": "antiferromagnetic"}, "notes_on_the_results": {"notes": ["With 2% less and more volume (steps of 0.02 in ln V), and the shape and atoms relaxed, in the same magnetic order, the pressure changes by +4.03 and −3.69 GPa, which is a bulk modulus of 193 GPa. Each 1% of volume changes a by 0.23%, b by 0.41% and c by 0.36%, and the angles too.", "The r²SCAN+U gap changes by −12 meV when squeezed and by +13 meV when stretched, so dE/d ln V is 0.63 eV and dE/dP is −3.3 meV per GPa.", "The least direct gap changes by −3 meV when squeezed and by +6 meV when stretched, so its dE/d ln V is 0.22 eV and its dE/dP is −1.1 meV per GPa. The two sides differ, so that slope is rough.", "The integral of the spin density's size, which is 0.46 μB per atom, changes by +0.64% when squeezed and by −0.54% when stretched, so d ln m/d ln V is −0.29.", "A slope of under 1 eV in the volume is within the method's error, so even its sign is unsure.", "The remaining notes are on the crystal's structure and ground state.", "The crystal's relaxation began in space group P-31c with 18 atoms in the primitive cell, and didn't keep that symmetry."]}, "run_times": {"this_property": ["r²SCAN+U relaxation in a fixed cell, 7 runs (36 atoms, 90 k-points, spin-polarised): from 58 s (5 steps) to 4.0 min (6 steps) on 16 vCPUs, summing to 17 min.", "r²SCAN+U single point with band energies, 3 runs (36 atoms, 90 k-points, bands at 61 k-points, spin-polarised): 54 to 86 s each on 16 vCPUs (Intel Xeon), summing to 3.5 min.", "Together these used 5.3 vCPU-hours."]}}